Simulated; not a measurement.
{"formula": "CaSn2As2", "space_group": "R-3m", "property": "relaxed structure and formation energy", "method": {"name": "r²SCAN+rVV10", "program": "dft", "known_error": "On compounds with a large volume per atom in our tests, it missed measured formation enthalpies by 0.06 eV per atom and volumes by 1.7% on average. Its competing phases and elements may have used one too. Put on one zero, their energies agreed within 0.13 meV per atom in nine of ten, but about one magnetic run in fifty ended in another state."}, "notes": ["A learned potential took the relaxation's first steps, and DFT finished it. No distortion of lower symmetry was looked for, except any that an order of spins or orbitals brings, so the crystal may be unstable against one.", "The values with spin–orbit coupling rest on a further run, with no atom moved. All the others leave it out.", "The hull is built from a list of measured and predicted phases of these elements, in the same method. Most of those were relaxed by a learned potential and then loosely by DFT, which in a few left the potential's cell as it was.", "The states at the Fermi level are averaged over about 0.1 eV.", "Our list of phases has no other structure of this formula, so none was compared."], "structure": {"cell": {"a": 4.156, "c": 26.005}, "sites": [["Ca", "3a", 0, 0, 0], ["Sn", "6c", 0, 0, 0.2102], ["As", "6c", 0, 0, 0.403]], "relaxed_in": "r²SCAN+rVV10", "before_relaxation": {"source": "a calculated one, made by putting other elements into a structure from the Materials Project or the Crystallography Open Database and relaxing it with the learned potential PET-OMat", "space_group": "R-3m", "cell": {"a": 4.19, "c": 26.91}, "sites": [["Ca", "3a", 0, 0, 0], ["Sn", "6c", 0, 0, 0.2123], ["As", "6c", 0, 0, 0.4011]]}}, "values": {"formation_energy_eV_per_atom": -0.631, "energy_above_hull_meV_per_atom": 0, "cohesive_energy_eV_per_atom": 3.68, "band_gap_eV": 0.0, "states_at_fermi_level_per_eV_per_atom": 0.06, "unenhanced_sommerfeld_coefficient_mJ_per_K2_per_mol_of_atoms": 0.14, "density_g_per_cm3": 5.47, "volume_Å3_per_atom": 25.93, "magnetic_order": "none", "formation_energy_with_spin_orbit_eV_per_atom": -0.627, "band_gap_with_spin_orbit_eV": 0.0, "states_at_fermi_level_with_spin_orbit_per_eV_per_atom": 0.06, "dimensions_of_bonding": 3, "is_polar": false, "nearest_neighbours_Å": {"Sn–As": 2.77, "Ca–As": 3.01}, "neighbours": {"Ca": "6 As at 3.01 Å [CaAs₆ octahedron]", "Sn": "3 As at 2.77 Å and 3 Sn at 3.30 Å", "As": "3 Sn at 2.77 Å and 3 Ca at 3.01 Å"}, "lowest_mixture_of_other_formulas": [{"formula": "Ca5Sn2As6", "space_group": "Pbam", "share_of_atoms": 0.52, "formation_energy_eV_per_atom": -1.055, "structure_is_from": "the Materials Project"}, {"formula": "Sn4As3", "space_group": "R-3m", "share_of_atoms": 0.373, "formation_energy_eV_per_atom": -0.087, "structure_is_from": "the Materials Project"}, {"formula": "Sn", "share_of_atoms": 0.107}], "energy_above_that_mixture_meV_per_atom": -50}, "notes_on_the_results": {"notes": ["Through its 6 As, Ca shares edges with 6 Ca and 6 Sn, and corners with 6 Sn. Through its 3 As, Sn shares edges with 3 Ca, and corners with 3 Ca and 6 Sn (Sn–As–Sn 97°).", "The formation energy is relative to fcc Ca, grey Sn and grey As.", "The relaxed crystal is itself among the listed phases, one built by analogy with a form of SrSn₂As₂.", "No moments survive from a start with parallel spins.", "It has no gap, as the valence and conduction bands overlap, by at least 0.27 eV.", "With spin–orbit coupling it has no gap, as the valence and conduction bands overlap by at least 0.20 eV. Without it there is none, as they overlap by at least 0.27 eV. The two overlaps come from different k-points, so a change in them needn't all be the coupling's."]}, "run_times": {"relaxation_and_ground_state": ["r²SCAN+rVV10 single point, 3 runs (5 atoms): from 8 s (338 k-points, light settings) to 10 s (338 k-points, spin-polarised, light settings) on 4 vCPUs (AMD EPYC), summing to 27 s.", "r²SCAN+rVV10 relaxation, 2 runs (5 atoms): 10 s (392 k-points, 7 steps) and 14 s (722 k-points, 5 steps) on 16 vCPUs (AMD EPYC).", "r²SCAN+rVV10 single point with band energies, 2 runs (5 atoms, 432 k-points): 8 s (bands at 208 k-points) and 9 s (bands at 611 k-points) on 16 vCPUs (AMD EPYC).", "r²SCAN+rVV10 single point with band energies, 2 runs (5 atoms, 432 k-points): 8 s (bands at 14 k-points) and 9 s (bands at 26 k-points) on 4 vCPUs (AMD EPYC).", "r²SCAN+rVV10 single point with density of states (5 atoms, 196 k-points, 1,568-point k-mesh for the density of states): 19 s on 4 vCPUs (AMD EPYC).", "r²SCAN+rVV10+SOC single point with density of states (5 atoms, 196 k-points, 1,568-point k-mesh for the density of states): 12 s on 16 vCPUs (AMD EPYC).", "r²SCAN+rVV10+SOC single point with band energies (5 atoms, 196 k-points, bands at 11 k-points): 8 s on 16 vCPUs (AMD EPYC).", "Together these used 20 vCPU-minutes."]}}